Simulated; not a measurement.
{"formula": "C11H17FN8O3", "space_group": "P-1", "property": "refractive index and optical absorption", "method": {"name": "r²SCAN+rVV10 by independent particles, moved to HSE06's gap, without excitons, local fields, phonons or spin–orbit coupling", "program": "dft", "known_error": "In our tests on three crystals of molecules or rare-gas atoms the refractive index was 6 to 9% too high, partly because their relaxed cells are denser than the measured ones."}, "notes": ["Local fields, which are strong in a molecule or a molecular ion, would lower the index most along its bonds, and can halve the birefringence, though they hardly changed a carbonate's.", "The onsets rest on HSE06's gap, which is too narrow in such crystals, and leave out excitons, which lower a real edge and so take back much of that error, or reverse it. In our two tests, that gap lay 0.3 and 0.4 eV above the measured edge of absorption.", "Coordinates of k are in the reciprocal axes of the conventional cell.", "The remaining notes are on the crystal's structure and ground state.", "In a crystal of molecules, the gap in r²SCAN+rVV10 was typically 35 to 45% narrower than by G₀W₀ in our tests."], "values": {"refractive_index_at_long_wavelengths": 1.73, "electronic_permittivity": 2.99, "refractive_index_at_589_nm": 1.77, "refractive_index_at_589_nm_by_polarisation": {"at 56° from c": 1.48, "at 41° from c": 1.85, "at 30° from b": 1.95}, "birefringence_at_long_wavelengths": 0.416, "birefringence_at_589_nm": 0.463, "abbe_number": 24, "onset_of_direct_absorption_at_1_per_μm_eV": 3.97, "onset_above_band_gap_eV": 0.04, "onset_of_direct_absorption_at_10_per_μm_eV": 4.7, "direct_absorption_at_589_nm_per_μm": 0, "efficiency_of_an_ideal_solar_cell_0.5_μm_thick_by_direct_absorption_percent": 0.0}, "structure": {"cell": {"a": 8.941, "b": 9.262, "c": 9.016, "alpha": 106.28, "beta": 95.2, "gamma": 102.24}, "sites": [["C", "2i", 0.0077, 0.2318, 0.1337], ["C", "2i", 0.1095, 0.1422, 0.1271], ["C", "2i", 0.1251, 0.1781, 0.5736], ["C", "2i", 0.1452, 0.3589, 0.9726], ["C", "2i", 0.2373, 0.1672, 0.0462], ["C", "2i", 0.2575, 0.595, 0.3476], ["C", "2i", 0.2542, 0.701, 0.264], ["C", "2i", 0.2657, 1.0002, 0.6355], ["C", "2i", 0.3567, 0.1466, 0.4564], ["C", "2i", 0.3693, 0.7252, 0.1721], ["C", "2i", 0.4758, 0.539, 0.2588], ["H", "2i", 0.0476, 0.5863, 0.9335], ["H", "2i", 0.0527, 0.1397, 0.6546], ["H", "2i", 0.0885, 0.7769, 0.8018], ["H", "2i", 0.0629, 0.6216, 0.4456], ["H", "2i", 0.1473, 0.4749, 0.4776], ["H", "2i", 0.1631, 0.7616, 0.2656], ["H", "2i", 0.1739, 0.9851, 0.7054], ["H", "2i", 0.2614, 0.8886, 0.5501], ["H", "2i", 0.3348, -0.005, 0.085], ["H", "2i", 0.3375, 0.2431, 0.4169], ["H", "2i", 0.318, 0.5071, 0.7986], ["H", "2i", 0.3466, 0.0441, 0.3562], ["H", "2i", 0.3778, 0.0412, 0.7123], ["H", "2i", 0.3998, 0.5853, 0.6599], ["H", "2i", 0.4394, 0.12, 0.9929], ["H", "2i", 0.4283, 0.3377, 0.8853], ["H", "2i", 0.4732, 0.1774, 0.5233], ["O", "2i", 0.0945, 0.2714, 0.5081], ["O", "2i", 0.1531, 0.4557, 0.8983], ["O", "2i", 0.3851, 0.8188, 0.0935], ["N", "2i", 0.0253, 0.3384, 0.0563], ["N", "2i", 0.1531, 0.5704, 0.4423], ["N", "2i", 0.244, 0.1119, 0.5557], ["N", "2i", 0.2503, 0.2741, 0.9708], ["N", "2i", 0.3443, 0.0874, 0.0427], ["N", "2i", 0.367, 0.5136, 0.3448], ["N", "2i", 0.411, 0.5354, 0.745], ["N", "2i", 0.4783, 0.6377, 0.1715], ["F", "2i", 0.0939, 0.0305, 0.198]], "relaxed_in": "r²SCAN+rVV10", "starting_structure": "a measured one from the Crystallography Open Database"}, "ground_state": {"method": "r²SCAN+rVV10", "program": "dft", "energy_above_hull_meV_per_atom": 149, "magnetic_order": "none"}, "notes_on_the_results": {"notes": ["Every transition is moved up by 0.84 eV, which makes the least direct gap 3.97 eV, as in HSE06. The band gap in HSE06 is 3.93 eV, and without phonons nothing is absorbed between the two.", "The transition across r²SCAN+rVV10's least direct gap, at a point near k = (0.12, −0.03, 0.25), is weak: its Kane energy 2|p|²/m is 0.05 eV, as a mean over polarisations. The first transition at that point whose mean Kane energy is 1 eV or more lies 1.81 eV higher.", "Some polarisation reaches 1 per μm at 3.97 eV, and at 4.23 eV all of them do, a spread of 0.26 eV. The first polarisation lies at 25° from b and the last at 22° from c, 79° apart.", "Up to 11 eV, the mean ε₂, smoothed by 0.1 eV, has 5 peaks, of which the lowest in energy and the most prominent are 0.44 at 4.2 eV, 2.3 at 4.8 eV, 3.4 at 6.0 eV and 2.3 at 6.9 eV.", "The remaining notes are on the crystal's structure and ground state.", "Its volume ends 8% smaller than in the measured structure from which it began. The calculation leaves out thermal and zero-point expansion."]}, "run_times": {"this_property": ["HSE06 single point with band energies (80 atoms, 8 k-points, bands at 5 k-points): 57 s on 32 vCPUs (Intel Xeon).", "r²SCAN+rVV10 single point with independent-particle optics (80 atoms, 36 k-points, 304 bands, k·p interpolation between the k-points): 58 s on 16 vCPUs (AMD EPYC).", "r²SCAN+rVV10 single point with independent-particle optics (80 atoms, 36 k-points, 1 k-point for the optics, 108 empty bands): 35 s on 16 vCPUs (AMD EPYC).", "Together these used 55 vCPU-minutes."]}}